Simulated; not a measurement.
{"formula": "YPt2Cu3", "space_group": "P6/mmm", "property": "orbital make-up of the electronic states", "method": {"name": "r²SCAN, with Löwdin's projections of the states", "program": "our DFT code", "known_error": "In our tests on 61 crystals, our DFT code and VASP agreed within 0.05 eV on a centre and 1 point on a share nine times in ten, but another choice of orbitals often changes a share by 10 to 60% of itself, and typically moves a centre by 0.1 eV, or by 0.3 for an early metal's d and 0.7 for a metal's p."}, "notes": ["Our DFT code projects the states on free atoms' orbitals, made orthogonal by Löwdin's method, and our own script averages over energy, so counts and shares are approximate.", "A shell's centre is the mean energy of the middle 80% of its filled states, over all its element's atoms, and its marks are the means around their 10% and 90% points. Its count includes its share of the bonds, so a formally empty shell has one too.", "Energies are from the Fermi level, and states are counted down to −12 eV, or −17 for Y 4d. A shell may have gaps between its marks, so its centre is a mean and needn't be a level. Weight in a distant band can pull a mark far out, and the centre too.", "Densities of states are of both spins, and are converged to about 5%, except beside narrow peaks and in dips. Those at the Fermi level are averaged over about 0.1 eV, so beside a steep edge they take in its tail.", "The d shell of Y is wide enough to take in part of the neighbours' states, so its weight in the filled states and at the Fermi level can be too high.", "These states are calculated without spin–orbit coupling, which would split Pt 5d."], "caution": "Some of these results are doubtful; see the notes after them.", "values": {"filled_shells": {"Y 4d": {"electrons_per_atom": 2.0, "centre_eV": -3.21, "lower_mark_eV": -5.9, "upper_mark_eV": -0.6}, "Pt 5d": {"electrons_per_atom": 9.2, "centre_eV": -3.35, "lower_mark_eV": -5.3, "upper_mark_eV": -1.2}, "Cu 3d": {"electrons_per_atom": 9.7, "centre_eV": -2.91, "lower_mark_eV": -4.5, "upper_mark_eV": -1.6}}, "states_at_the_fermi_level_per_eV_per_atom": 0.27, "mean_states_per_eV_per_atom_in_ranges_from_the_fermi_level": {"−1.5 to 0 eV": 0.7, "−0.3 to 0 eV": 0.26, "0 to 0.3 eV": 0.38, "0 to 1.5 eV": 0.47}, "shares_at_the_fermi_level_percent": {"Y 4d": 21, "Cu 3d": 19, "Pt 5d": 16, "the rest": 44}, "states_at_the_fermi_level_per_eV_per_atom_of_its_element": {"Y 4d": 0.35, "Pt 5d": 0.13, "Cu 3d": 0.1}}, "structure": {"cell": {"a": 5.095, "c": 4.253}, "sites": [["Y", "1a", 0, 0, 0], ["Pt", "2c", "1/3", "2/3", 0], ["Cu", "3g", 0.5, 0, 0.5]], "relaxed_in": "r²SCAN", "starting_structure": "a calculated one from the Alexandria database"}, "ground_state": {"method": "r²SCAN", "program": "our DFT code", "energy_above_hull_meV_per_atom": 17, "magnetic_order": "none"}, "notes_on_the_results": {"notes": ["Within 1.5 eV of the Fermi level the density of states, per eV and atom and averaged over about 0.1 eV, is highest (1.50) at −1.15 eV. Within 1.5 eV of the Fermi level it is lowest (0.25) at −0.05 eV.", "The rest of the states lies in shells that aren't named, such as most elements' outer s, or in no orbital, as between the atoms. At the Fermi level it is so large that the named shells are a poor description. Most metals' empty p shells aren't projected on, so their neighbours' counts and shares take in part of that weight."]}, "run_times": {"this_property": ["Our DFT code, r²SCAN single point with density of states (6 atoms, 8×8×8 k-mesh, 3,600-point k-mesh for the density of states): 34 s on 4 vCPUs (AMD EPYC)."]}}